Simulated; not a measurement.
{"formula": "MgNi2Ga2", "space_group": "P4/mbm", "property": "plasma frequency and Fermi velocity", "method": {"name": "r²SCAN", "program": "The DFT code and BoltzTraP2 26.3.1", "known_error": "In our tests on 28 metals, its plasma frequencies missed the measured ones by 13% in the median and were mostly too high, most of all in the magnets Fe and FeSn, at 1.7 and 2.6 times the measured."}, "notes": ["BoltzTraP2 interpolated the bands from 952 irreducible k-points. The sums over the Fermi surface are at 300 K, without spin–orbit coupling. The plasma frequency is Drude's, unscreened. All electrons are taken to have one mean free path λ, which isn't calculated. Correlations that make electrons heavier are left out."], "structure": {"cell": {"a": 6.965, "c": 2.775}, "sites": [["Mg", "2a", 0, 0, 0], ["Ni", "4h", 0.1653, 0.6653, 0.5], ["Ga", "4g", 0.3674, 0.8674, 0]], "relaxed_in": "r²SCAN", "starting_structure": "a calculated one from the Alexandria database"}, "values": {"plasma_frequency_eV": 4.83, "rms_fermi_velocity_1e5_m_per_s": 6.35, "resistivity_times_mean_free_path_1e-16_ohm_m2": 13.9, "lowest_plasma_frequency_eV": 4.75, "highest_plasma_frequency_eV": 4.88, "resistivity_times_mean_free_path_along_best_axis_1e-16_ohm_m2": 12.9, "resistivity_times_mean_free_path_along_worst_axis_1e-16_ohm_m2": 14.5}, "ground_state": {"method": "r²SCAN", "program": "dft", "energy_above_hull_meV_per_atom": 70, "magnetic_order": "none"}, "notes_on_the_results": {"notes": ["The plasma frequency is 4.88 eV in the ab plane and 4.75 along c, with a root mean square of 4.83. On their own k-mesh, these sums have 0.30 states per eV and atom at the Fermi level.", "The resistivity times λ is 14.5 × 10⁻¹⁶ Ω m² in the ab plane and 12.9 along c, with a harmonic mean of 13.9."]}, "run_times": {"this_property": ["r²SCAN single point with band energies (10 atoms, 350 k-points, bands at 72 k-points): 16 s on 4 vCPUs (Intel Xeon).", "r²SCAN single point with band energies, 6 runs (10 atoms, 350 k-points): from 10 s to 35 s (both of those: bands at 320 k-points) on 16 vCPUs, summing to 1.9 min.", "BoltzTraP2, band interpolation and Boltzmann transport, 4 runs (10 atoms, 6 bands): from 5 s (72 irreducible k-points) to 10 s (952 irreducible k-points) on 4 vCPUs (AMD EPYC), summing to 27 s.", "Together these used 34 vCPU-minutes."]}}